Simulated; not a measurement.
{"formula": "Ca8Mg2Al", "space_group": "Imm2", "property": "relaxed structure and formation energy", "method": {"name": "r²SCAN", "program": "dft", "known_error": "On alloys and other crystals with few anions or none in our tests, it missed measured formation enthalpies by 0.05 eV per atom and volumes by 1.5% on average. Its competing phases and elements may have used any of our builds. Put on one zero, their energies agreed within 0.13 meV per atom in nine of ten, but about one magnetic run in fifty ended in another state."}, "notes": ["A learned potential took the relaxation's first steps, and DFT finished it. No distortion of lower symmetry was looked for, except any that an order of spins or orbitals brings, so the crystal may be unstable against one.", "The hull is built from a list of measured and predicted phases of these elements, in the same method. Most of those were relaxed by a learned potential and then loosely by DFT, which in a few left the potential's cell as it was.", "The states at the Fermi level are averaged over about 0.1 eV.", "A label such as Ca1 counts that element's sites, in the structure's order.", "The formation energy is relative to fcc Ca, hcp Mg and fcc Al.", "Our list of phases has no other structure of this formula, so none was compared."], "structure": {"cell": {"a": 5.436, "b": 17.894, "c": 8.067}, "sites": [["Ca", "2a", 0, 0, 0], ["Ca", "2b", 0, 0.5, 0.164], ["Ca", "4d", 0, 0.1515, 0.6124], ["Ca", "4d", 0, 0.2111, 0.0913], ["Ca", "4d", 0, 0.3965, 0.7925], ["Mg", "4d", 0, 0.3438, 0.3845], ["Al", "2a", 0, 0, 0.3989]], "relaxed_in": "r²SCAN", "before_relaxation": {"source": "a calculated one from the Alexandria database", "space_group": "Imm2", "cell": {"a": 5.449, "b": 17.724, "c": 8.047}, "sites": [["Ca", "2a", 0, 0, 0], ["Ca", "2b", 0, 0.5, 0.1653], ["Ca", "4d", 0, 0.1517, 0.6143], ["Ca", "4d", 0, 0.2104, 0.0928], ["Ca", "4d", 0, 0.3958, 0.7937], ["Mg", "4d", 0, 0.3431, 0.3866], ["Al", "2a", 0, 0, 0.3991]]}}, "values": {"formation_energy_eV_per_atom": -0.048, "energy_above_hull_meV_per_atom": 50, "cohesive_energy_eV_per_atom": 2.2, "band_gap_eV": 0.0, "states_at_fermi_level_per_eV_per_atom": 0.86, "unenhanced_sommerfeld_coefficient_mJ_per_K2_per_mol_of_atoms": 2.02, "density_g_per_cm3": 1.68, "volume_Å3_per_atom": 35.67, "magnetic_order": "none", "dimensions_of_bonding": 3, "is_polar": true, "nearest_neighbours_Å": {"Ca–Al": 3.21, "Ca–Mg": 3.31}, "neighbours": {"Ca1": "1 Al at 3.22 Å, 10 Ca at 3.84 to 4.14 Å and 4 Mg at 4.01 Å", "Ca2": "2 Mg at 3.31 Å, 2 Al at 3.46 Å and 8 Ca (2 at 3.52, 2 at 3.84 and 4 at 3.86 Å) [distorted cuboctahedron]", "Ca3": "1 Al at 3.21 Å, 3 Mg (2 at 3.49 and 1 at 3.90 Å) and 8 Ca at 3.67 to 4.14 Å", "Ca4": "3 Mg (2 at 3.34 and 1 at 3.35 Å) and 7 Ca at 3.67 to 4.10 Å", "Ca5": "2 Al at 3.40 Å, 1 Mg at 3.42 Å and 9 Ca at 3.52 to 4.10 Å", "Mg": "10 Ca at 3.31 to 4.01 Å", "Al": "9 Ca at 3.21 to 3.46 Å"}, "lowest_mixture_of_other_formulas": [{"formula": "Ca", "share_of_atoms": 0.394}, {"formula": "Ca8Al3", "space_group": "P-1", "share_of_atoms": 0.333, "formation_energy_eV_per_atom": -0.185, "structure_is_from": "the Materials Project"}, {"formula": "CaMg2", "space_group": "P6_3/mmc", "share_of_atoms": 0.273, "formation_energy_eV_per_atom": -0.131, "structure_is_from": "the Materials Project"}], "energy_above_that_mixture_meV_per_atom": 50}, "notes_on_the_results": {"notes": ["No moments survive from a start with parallel spins."]}, "run_times": {"relaxation_and_ground_state": ["The learned potential PET-MAD, first guess at the structure, which DFT may not use (11 atoms): 13 s on 4 vCPUs (AMD EPYC).", "r²SCAN single point, 3 runs (11 atoms): from 16 s (96 k-points, light settings) to 54 s (24 k-points, spin-polarised) on 4 vCPUs (AMD EPYC), summing to 1.9 min.", "r²SCAN relaxation, 2 runs (11 atoms): 16 s (120 k-points, 6 steps) and 16 s (240 k-points, 3 steps) on 16 vCPUs (AMD EPYC).", "r²SCAN single point with band energies (11 atoms, 135 k-points, bands at 100 k-points): 17 s on 16 vCPUs (AMD EPYC).", "Together these used 21 vCPU-minutes."]}}